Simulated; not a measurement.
{"formula": "MnFe5Al6", "space_group": "Cmmm", "property": "orbital make-up of the electronic states", "method": {"name": "r²SCAN, with Löwdin's projections of the states", "program": "our DFT code", "known_error": "In our tests on 61 crystals, our DFT code and VASP agreed within 0.05 eV on a centre and 1 point on a share nine times in ten, but another choice of orbitals often changes a share by 10 to 60% of itself, and typically moves a centre by 0.1 eV, or by 0.3 for an early metal's d and 0.7 for a metal's p."}, "notes": ["Our DFT code projects the states on free atoms' orbitals, made orthogonal by Löwdin's method, and our own script averages over energy, so counts and shares are approximate.", "A shell's centre is the mean energy of the middle 80% of its filled states, over all its element's atoms, and its marks are the means around their 10% and 90% points. Its count includes its share of the bonds, so a formally empty shell has one too.", "Energies are from the Fermi level, and states are counted down to −12 eV, or −17 for Al 3p. A shell may have gaps between its marks, so its centre is a mean and needn't be a level. Weight in a distant band can pull a mark far out, and the centre too.", "Densities of states are of both spins, and are converged to about 5%, except beside narrow peaks and in dips. Those at the Fermi level are averaged over about 0.1 eV, so beside a steep edge they take in its tail.", "The rest of the states lies in shells that aren't named, such as most elements' outer s, or in no orbital, as between the atoms. Most metals' empty p shells aren't projected on, so their neighbours' counts and shares take in part of that weight.", "The remaining notes are on the crystal's structure and ground state.", "A non-collinear magnetic order, of which none was calculated, may be lower.", "r²SCAN can give a metal moments that are too large, or that the real one lacks, and can choose the wrong order."], "caution": "The crystal's structure or ground state is in some doubt; see the notes after the results.", "values": {"filled_shells": {"Mn 3d": {"electrons_per_atom": 5.9, "centre_eV": -2.39, "lower_mark_eV": -4.4, "upper_mark_eV": -0.8}, "Fe 3d": {"electrons_per_atom": 6.8, "centre_eV": -2.71, "lower_mark_eV": -4.6, "upper_mark_eV": -0.9}, "Al 3p": {"electrons_per_atom": 2.5, "centre_eV": -4.08, "lower_mark_eV": -8.1, "upper_mark_eV": -1.0}}, "states_at_the_fermi_level_per_eV_per_atom": 0.35, "mean_states_per_eV_per_atom_in_ranges_from_the_fermi_level": {"−1.5 to 0 eV": 0.6, "−0.3 to 0 eV": 0.42, "0 to 0.3 eV": 0.26, "0 to 1.5 eV": 0.66}, "shares_at_the_fermi_level_percent": {"Fe 3d": 60, "Al 3p": 20, "Mn 3d": 10, "the rest": 10}, "states_at_the_fermi_level_per_eV_per_atom_of_its_element": {"Mn 3d": 0.41, "Fe 3d": 0.5, "Al 3p": 0.14}}, "structure": {"cell": {"a": 3.734, "b": 11.231, "c": 7.416}, "sites": [["Mn", "2a", 0, 0, 0], ["Fe", "2d", 0, 0, 0.5], ["Fe", "4i", 0, 0.3313, 0], ["Fe", "4j", 0, 0.3329, 0.5], ["Al", "4l", 0, 0.5, 0.2503], ["Al", "8n", 0, 0.1668, 0.2503]], "relaxed_in": "r²SCAN", "starting_structure": "a calculated one from the Alexandria database"}, "ground_state": {"method": "r²SCAN", "program": "our DFT code", "energy_above_hull_meV_per_atom": 0, "magnetic_order": "ferrimagnetic"}, "notes_on_the_results": {"notes": ["Within 1.5 eV of the Fermi level the density of states, per eV and atom and averaged over about 0.1 eV, is highest (1.05) at +1.40 eV. Within 1.5 eV of the Fermi level it is lowest (0.22) at +0.25 eV.", "The remaining notes are on the crystal's structure and ground state.", "The crystal's relaxation moved far from the starting structure."]}, "run_times": {"this_property": ["Our DFT code, r²SCAN single point with density of states (12 atoms, 500 k-points, 3,249-point k-mesh for the density of states, spin-polarised): 58 s on 16 vCPUs (AMD EPYC)."]}}